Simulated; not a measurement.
{"what": "Modifying a surface, as before an etch: added I, on bare Si(100), with buckled dimers (p(2×2))", "coverage": "4 I atoms in the cell, which is 3.4 per nm², or 1/2 for each (1×1) cell of the unreconstructed face", "series": "The coverage changes, through 2, 4, 6, 8, 10, 12 and 16 in the cell.", "method": "Plane-wave PAW DFT in our DFT code, with a smooth cutoff centred on 570 eV, a Γ-centred 3×3 mesh, a dipole correction, and Gaussian smearing of 0.02 eV, extrapolated to zero. Slabs and gases were relaxed in r²SCAN+rVV10. RPBE, rev-vdW-DF2 and HSE06 are single points on the r²SCAN+rVV10 structures and lattice, and of those only rev-vdW-DF2 has dispersion. The cell keeps the untreated lattice, so a modified layer can be strained. Energies have no zero-point, thermal or spin–orbit terms, and none is a barrier. Each slab's energy had a search for lower electronic states, spin-polarised ones included (a lighter one in HSE06). Each gas is the lowest of a few shapes, in each functional's own lowest spin, which needn't be the measured ground state.", "starting_surface": "H₁₆Si₅₆, over 118.2 Å². The slab was cut from the bulk crystal, with 7 atomic layers and an H-capped back. The lowest 2 layers and their H are held. The p(2×2) buckling stands in for the real face's closely related c(4×2).", "search": "Basin hopping with short anneals, on the learned potentials PET-MAD-XS and PET-MAD-S (1.6), which have no spin, tried 5,023 structures, with the added atoms on the surface, in its bonds and beneath it. The lowest structures on like materials and with other added elements were also tried here, first on a learned potential. The surface's own atoms could move, but none was added or lost. A structure didn't count if a molecule had come off, if two like added atoms had bonded, if one lay among the held atoms, or if it stood over 6 Å above the starting top. DFT calculated 16 of them and relaxed 10, with PET-MAD-S choosing the optimiser's steps. The lowest in this cell needn't be the real surface's form, nor one that it can reach.", "known_errors": "This kind's check against measurements passed for structures, and missed for energies and levels. In r²SCAN+rVV10, 25 bond lengths of adatoms on metals, Si and Ge were off by a mean 1.3% (0.03 Å), and the commonest site was right in all 30 layers, though for I on Ni(100) the lowest structure was a rebuilt one, and not the measured overlayer. It overbound H, O, Cl and I on metals by a mean 12% of the bond to the free atom (0.41 eV in 14 cases, against a mark of 8%), and by 28% in the four with a halogen. On those 14, rev-vdW-DF2 erred by 12% and RPBE by 5%. They take the lowest calculated coverage, which can be below the measured one. In r²SCAN+rVV10, eight changes of a work function, ionisation energy or electron affinity were off by a mean 38% (0.51 eV, against a mark of 25%), and 11 of 12 measured signs were right. The largest error was 87% (2.6 eV), for O on diamond, where the search found a rebuilt layer that the real surface needn't have. No binding energy was checked on a semiconductor. Against nine measured enthalpies of reactions among main-group gases, the bare electronic energies were off by a mean 2% (0.16 eV) in r²SCAN+rVV10, 8% in RPBE, 5% in rev-vdW-DF2 and 2% in HSE06. Against four of tungsten's fluorides, which also lack spin–orbit coupling, r²SCAN+rVV10 overbound by a mean 7% (0.9 eV). Removal energies haven't been checked against measurements, and aren't etch rates. They can jump by several eV between coverages, with how well the hole heals. Of about 1,600 whose remaining atoms another calculation also reached, a fifth were over 10% lower with the rest in its lowest known form. RPBE's removal energies can be far below the others'. In one test each on Si, TiN and HfO₂, relaxing the slabs in RPBE at its own volume raised them by 1, 5 and 19% (up to 0.65 eV), which closed under a fifth of that difference. A second search, twice as hard and from another seed, ended over 0.05 eV a cell above or below the first in 3 of 78 plain overlayers, and in 33 of 76 rebuilt layers. Those 33 differed by a median 3% of the mean reaction energy (0.04 eV), and four by over 10%. On the same structures and one k-point, VASP differed from our DFT code by a mean 0.7% in both 173 reaction energies (0.01 eV) and 100 removal energies (0.03 eV).", "lowest_structure_in_r²SCAN+rVV10": "The added atoms lie on the surface, and break none of its back bonds.", "reaction_energies_eV (negative is downhill)": [{"reaction": "1/2 I₂(g) → I(surface)", "mean_from_the_starting_surface": {"r²SCAN+rVV10": -2.04, "RPBE": -1.52, "rev-vdW-DF2": -1.87, "HSE06": -1.83}, "methods_on_its_sign": "they agree", "mean_from_2_to_4_in_the_cell": {"r²SCAN+rVV10": -2.04, "RPBE": -1.49, "rev-vdW-DF2": -1.87, "HSE06": -1.81}}, {"reaction": "I(g) → I(surface)", "mean_from_the_starting_surface": {"r²SCAN+rVV10": -3.08, "RPBE": -2.51, "rev-vdW-DF2": -2.98, "HSE06": -2.86}, "methods_on_its_sign": "they agree"}, {"reaction": "HI(g) → I(surface) + 1/2 H₂(g)", "mean_from_the_starting_surface": {"r²SCAN+rVV10": -1.99, "RPBE": -1.48, "rev-vdW-DF2": -1.86, "HSE06": -1.75}, "methods_on_its_sign": "they agree"}], "taking_off_an_atom": {"about": "The energy to take one atom of the surface into the gas, alone or with ligands from within 5 Å. PET-MAD-S ranked up to 12 unlike atoms that have enough within that reach, mostly with only their own and the nearest others, and DFT relaxed what the easiest of those left behind. That had no further search, so each value is an upper bound on its reaction's energy in this cell. A lone atom was taken from a modified site. Bonds and moves are net changes, since a like atom can drop into the hole. Only these products were tried.", "from_this_surface": [{"leaves_as": "SiI(g)", "its_unpaired_electrons_in_r²SCAN+rVV10": 1, "energy_eV": {"r²SCAN+rVV10": 5.95, "RPBE": 4.8, "rev-vdW-DF2": 5.4, "HSE06": 5.75}, "methods_on_the_sign": "they agree", "bonds_cut": {"Si–Si": 3}, "net_bonds_gained_by_the_rest": {"Si–I": 1}, "its_ligands": "It had 1 of its 1 ligand already.", "atoms_tried": 7, "largest_move_of_the_rest_Å": 2.32}, {"leaves_as": "SiI₂(g)", "its_unpaired_electrons_in_r²SCAN+rVV10": 0, "energy_eV": {"r²SCAN+rVV10": 5.77, "RPBE": 4.13, "rev-vdW-DF2": 5.08, "HSE06": 5.33}, "methods_on_the_sign": "they agree", "bonds_cut": {"Si–Si": 3, "Si–I": 1}, "its_ligands": "It had 1 of its 2 ligands, and took 1 from other atoms.", "atoms_tried": 4, "largest_move_of_the_rest_Å": 0.81}], "from_the_starting_surface": [{"leaves_as": "Si(g)", "its_unpaired_electrons_in_r²SCAN+rVV10": 2, "energy_eV": {"r²SCAN+rVV10": 6.2, "RPBE": 5.56, "rev-vdW-DF2": 5.83, "HSE06": 6.2}, "methods_on_the_sign": "they agree", "bonds_cut": {"Si–Si": 3}, "atoms_tried": 4, "largest_move_of_the_rest_Å": 0.83}]}, "the_modified_layer": {"about": "All in r²SCAN+rVV10, as means over each group. For the surface's own atoms, two numbers are the values before and after the modification. Bonds are judged by distance. A back bond joins two of the starting surface's atoms, other than H and terminal groups, and counts as broken once it's 25% longer or another atom has gone into it. ICOHP (more negative for a stronger covalent bond, and not a bond energy) and the bond order ICOBI come from our DFT code's own, still provisional projection, and compare only between bonds of the same elements. Bader's charges are left out where their basins are in doubt. Löwdin's depend on the projection, and show only trends.", "added_atoms": [{"atoms": "4 I, bonded to 1 Si", "height_over_those_Å": 2.26, "Bader_charge_e": -0.54, "Löwdin_charge_e": -0.07, "I–Si": {"length_Å": 2.461, "ICOHP_eV": -5.49, "ICOBI": 0.96}}], "lowest_and_highest_added_atom_over_the_starting_top_Å": [1.96, 1.98], "mean_distance_to_the_nearest_like_added_atom_Å": {"I": 4.26}, "the_surface's_atoms": [{"atoms": "4 Si, bonded to 1 I of the added atoms", "rise_Å": 0.08, "Bader_charge_e": [-0.01, 0.45], "change_of_Löwdin_charge_e": 0.12, "back_bonds_an_atom": {"before": 3.0, "kept": 3.0}, "kept_back_bonds": {"to": "Si", "length_Å": [2.352, 2.38], "ICOHP_eV": [-5.59, -5.22], "ICOBI": [1.001, 0.881]}}], "broken_back_bonds_in_the_cell": 0}, "levels_eV": {"about": "The edges are the highest filled and lowest empty levels on the mesh, from the vacuum over the top face. The whole slab's are often states of its untreated back, so the upper half's take only levels with a third or more of their weight above about the starting slab's middle, and can jump by 1 eV or more as a level crosses that share. They are a thin slab's, which may be surface states, and aren't the bulk's ionisation energy or electron affinity.", "edges": {"r²SCAN+rVV10": {"before": {"whole_slab": [-5.34, -4.99], "upper_half": [-5.34, -4.99]}, "after": {"whole_slab": [-5.49, -4.76], "upper_half": [-5.49, -4.76]}}, "HSE06": {"before": {"whole_slab": [-5.5, -4.79], "upper_half": [-5.5, -4.79]}, "after": {"whole_slab": [-5.7, -4.61], "upper_half": [-5.7, -4.61]}}}, "rise_of_the_vacuum_level_over_the_held_atoms'_potential": {"r²SCAN+rVV10": 0.14, "RPBE": 0.14, "rev-vdW-DF2": 0.15, "HSE06": 0.19}}, "other_structures": {"others_that_r²SCAN+rVV10_relaxed_to_within_0.01_to_0.2_eV_a_cell": 1}, "structure": {"about": "Relaxed in r²SCAN+rVV10, in Cartesian Å, and without its 48 deepest atoms.", "cell": [[10.872, 0.0, 0.0], [0.0, 10.872, 0.0], [0.0, 0.0, 29.0]], "added": ["I 5.49 7.86 13.20", "I 5.38 3.01 13.20", "I 2.37 0.01 13.18", "I 8.51 10.86 13.18"], "others": ["Si 8.55 4.99 11.22", "Si 2.32 5.89 11.22", "Si 3.22 10.34 10.94", "Si 7.65 0.53 10.94", "Si 4.93 8.61 10.93", "Si 5.95 2.26 10.93", "Si 0.71 7.40 10.51", "Si 10.16 3.47 10.51", "Si 1.37 4.24 9.80", "Si 9.50 6.64 9.80", "Si 6.73 9.58 9.75", "Si 4.14 1.29 9.75", "Si 3.94 6.83 9.74", "Si 6.93 4.04 9.74", "Si 1.45 9.45 9.68", "Si 9.42 1.42 9.68", "Si 5.44 5.44 8.52", "Si 2.71 2.73 8.51", "Si 8.16 8.14 8.51", "Si 0.00 10.87 8.46", "Si 0.00 5.44 8.26", "Si 5.44 10.87 8.26", "Si 2.75 8.14 8.20", "Si 8.12 2.74 8.20"]}, "beyond_DFT": {"method": "The RPA is exact exchange and the random-phase approximation's correlation on PBEsol's orbitals, in our DFT code, as single points without spin on the r²SCAN+rVV10 structures, and rSE adds renormalised single excitations. The slabs have one shifted k-point, or 2×2 where that needed a large correction, and 10 Å or more of vacuum, and the response a cutoff of 200 eV, with our DFT code's own corrections for the mesh and that cutoff. A 2×2 mesh moved three such energies by at most 2%, and six with large corrections by 1 to 22% (about 0.02 eV at most). 400 eV moved three on Si(100) by about 1%. These values haven't been checked against measurements.", "k_mesh": "1×1", "reaction": "1/2 I₂(g) → I(surface)", "mean_from_the_starting_surface_eV": {"RPA": -1.92, "RPA+rSE": -1.96}}, "run_times": ["r²SCAN+rVV10 relaxation of the starting surface in our DFT code, with other functionals' single points (72 atoms): 426 s on 16 vCPUs (AMD EPYC).", "r²SCAN+rVV10 relaxations of a gas in our DFT code, with other functionals' single points, 7 runs (1 to 3 atoms): 29 to 745 s each on 8 vCPUs (AMD EPYC).", "r²SCAN+rVV10 relaxations with the treatment undone, in our DFT code (72 atoms): 481 s on 16 vCPUs (AMD EPYC 9755).", "r²SCAN+rVV10 relaxations of the surfaces that products leave behind, in our DFT code, with other functionals' single points, 2 runs (71 to 73 atoms): 1,084 to 8,974 s each on 16 vCPUs (AMD EPYC, Intel Xeon).", "HSE06 single points in our DFT code, from r²SCAN+rVV10's states (71 atoms): 52 s on one H200.", "basin hopping on the learned potentials PET-MAD-XS and PET-MAD-S (1.6), 2 runs (76 atoms): 624 to 864 s each on 16 vCPUs (AMD EPYC).", "r²SCAN+rVV10 relaxations of a coverage's candidates in our DFT code, with other functionals' single points (76 atoms): 2,088 s on 16 vCPUs (AMD EPYC).", "relaxations with a learned potential, and not DFT, 2 runs (76 atoms): 1 s each on one shared H100.", "HSE06 single points in our DFT code, from r²SCAN+rVV10's states (73 atoms): 78 s on one H100.", "a look for atoms to remove, on the learned potential PET-MAD-S (1.6): 37 s on 16 vCPUs (AMD EPYC).", "the RPA on PBEsol's orbitals, in our DFT code, 2 runs (2 to 76 atoms): 19 to 38 s each on one H100.", "the RPA on PBEsol's orbitals, in our DFT code (72 atoms): 31 s on one H200."]}